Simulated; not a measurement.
{"formula": "KHgCrF6", "space_group": "P-31c", "property": "electric field gradients and quadrupole couplings", "method": {"name": "r²SCAN+U (U = 1 eV on Cr)", "program": "dft", "known_error": "These runs use the DFT code's usual PAW data, as the ground state did."}, "notes": ["The gradients are for atoms at rest. Vzz is the tensor's principal value of largest size. A coupling is the size of eQVzz/h, for the isotope's tabulated quadrupole moment Q (Stone, IAEA, INDC(NDS)-0833, 2021).", "Spin–orbit coupling is left out, which can move the gradients at and beside Hg. In our tests it moved some heavy elements' by next to nothing, and Bi's in Bi₂Se₃ by over half.", "We haven't compared a gradient at Hg with measurement, so the known error doesn't cover it.", "The gradients are those of the magnetic state, whose order, uneven filling of the orbitals or slight distortion can give a site a gradient or an asymmetry that the structure's symmetry forbids. Where it makes a site's atoms differ, the largest is given. An NQR line leaves out the hyperfine field of that order, which would split it.", "The remaining notes are on the crystal's structure and ground state.", "In our tests on five chlorides and bromides, the gap in r²SCAN with a U was up to 1.5 eV too narrow. We have tested no fluoride, whose gap may be several eV too narrow.", "r²SCAN+U can choose the wrong magnetic order, or give one to a crystal that really has none."], "caution": "Some of these results are doubtful; see the notes after them.", "structure": {"cell": {"a": 5.745, "c": 10.56}, "sites": [["K", "2b", 0, 0, 0], ["Hg", "2c", "1/3", "2/3", 0.25], ["Cr", "2d", "2/3", "1/3", 0.25], ["F", "12i", 0.0514, 0.396, 0.6485]], "relaxed_in": "r²SCAN+U (U = 1 eV on Cr)", "starting_structure": "a calculated one from the Alexandria database"}, "values": {"sites": {"K": {"Vzz_1e21_V_per_m2": -0.2, "asymmetry": 0.01, "isotope": "39K", "quadrupole_coupling_size_MHz": 0.293, "highest_NQR_line_MHz": 0.147}, "Hg": {"Vzz_1e21_V_per_m2": 15.8, "asymmetry": 0.0, "Vzz_axis": "along c", "isotope": "201Hg", "quadrupole_coupling_size_MHz": 148, "highest_NQR_line_MHz": 74.0}, "Cr": {"Vzz_1e21_V_per_m2": 0.28, "asymmetry": 0.03, "isotope": "53Cr", "quadrupole_coupling_size_MHz": 1.01, "highest_NQR_line_MHz": 0.506}, "F": {"Vzz_1e21_V_per_m2": -7.41, "asymmetry": 0.9}}}, "ground_state": {"method": "r²SCAN+U", "program": "dft", "energy_above_hull_meV_per_atom": 22, "magnetic_order": "antiferromagnetic"}, "notes_on_the_results": {"notes": ["Where the asymmetry is near 1, Vzz's sign and axis say little."]}, "run_times": {"this_property": ["r²SCAN+U single point with electric field gradients (36 atoms, 96 k-points, spin-polarised): 59 s on 16 vCPUs (Intel Xeon)."]}}